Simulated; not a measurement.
{"formula": "RbInP2Se7", "space_group": "C2", "property": "refractive index and optical absorption", "method": {"name": "r²SCAN+rVV10 by independent particles, moved to HSE06's gap, without excitons, local fields, phonons or spin–orbit coupling", "program": "dft", "known_error": "In our tests on 54 crystals with direct gaps over 1.2 eV, it missed the refractive index measured below the gap by 3% on average, while Abbe numbers were about a quarter too high, and absorption near the edge was often only half the measured."}, "notes": ["Local fields, which are strong in a molecule or a molecular ion, would lower the index most along its bonds, and can halve the birefringence.", "The onsets share the error of HSE06's gap. In our tests on 150 semiconductors to which it gave 1 to 4 eV, HSE06 missed the measured gap by 0.3 eV on average, and was up to about 1 eV too narrow in ionic ones.", "Coordinates of k are in the reciprocal axes of the conventional cell.", "The remaining notes are on the crystal's structure and ground state.", "The gap in r²SCAN+rVV10 is typically 20 to 30% too narrow, by our tests."], "values": {"refractive_index_at_long_wavelengths": 2.47, "electronic_permittivity": 6.1, "refractive_index_at_589_nm": 2.75, "refractive_index_at_589_nm_by_polarisation": {"at 9° from c": 2.63, "along b": 2.73, "nearly perpendicular to the bc plane": 2.87}, "birefringence_at_long_wavelengths": 0.105, "birefringence_at_589_nm": 0.245, "abbe_number": null, "onset_of_direct_absorption_at_1_per_μm_eV": 2.26, "onset_above_band_gap_eV": 0.12, "onset_of_direct_absorption_at_10_per_μm_eV": 2.69, "direct_absorption_at_589_nm_per_μm": 0, "efficiency_of_an_ideal_solar_cell_0.5_μm_thick_by_direct_absorption_percent": 15.5}, "structure": {"cell": {"a": 9.275, "b": 10.407, "c": 6.829, "beta": 101.33}, "sites": [["Rb", "2a", 0, 0, 0], ["In", "2b", 0, 0.5018, 0.5], ["P", "4c", 0.204, 0.1616, 0.5865], ["Se", "2b", 0, 0.031, 0.5], ["Se", "4c", 0.1563, 0.5347, 0.2023], ["Se", "4c", 0.1558, 0.3284, 0.7578], ["Se", "4c", 0.1998, 0.6925, 0.676]], "relaxed_in": "r²SCAN+rVV10", "starting_structure": "a calculated one from the Alexandria database"}, "ground_state": {"method": "r²SCAN+rVV10", "program": "dft", "energy_above_hull_meV_per_atom": 30, "magnetic_order": "none"}, "notes_on_the_results": {"notes": ["Every transition is moved up by 0.56 eV, which makes the least direct gap 2.16 eV, as in HSE06. The band gap in HSE06 is 2.14 eV, and without phonons nothing is absorbed between the two.", "The transition across r²SCAN+rVV10's least direct gap, at a point near k = (0.21, 0, −0.26), is weak: its Kane energy 2|p|²/m is 0.19 eV, as a mean over polarisations. The first transition at that point whose mean Kane energy is 1 eV or more lies 1.42 eV higher.", "Some polarisation reaches 1 per μm at 2.19 eV, and at 2.58 eV all of them do, a spread of 0.39 eV. The first polarisation lies at 37° from a and the last along b, 90° apart.", "Up to 9 eV, the mean ε₂, smoothed by 0.1 eV, has peaks of 7.2 at 5.0 eV and 7.8 at 6.9 eV.", "The mean index rises by 0.3405 from 656 to 486 nm, for an Abbe number of 5.1, which doesn't count, since the crystal absorbs at or near those wavelengths.", "Sunlight (AM1.5G) offers 11.7 mA/cm² above the band gap of 2.14 eV, of which a film 500 nm thick on a mirror, with no reflection at its front, absorbs 9.2. With only the radiative loss of a perfect absorber with that gap, a film's efficiency would be 15.5%."]}, "run_times": {"this_property": ["HSE06 single point with band energies (11 atoms, 36 k-points, bands at 7 k-points): 35 s on 16 vCPUs (Intel Xeon).", "r²SCAN+rVV10 single point with independent-particle optics (11 atoms, 48 k-points, 24-point k-mesh for the optics, 130 bands, k·p interpolation between the k-points): 80 s on 4 vCPUs (Intel Xeon).", "r²SCAN+rVV10 single point with independent-particle optics (11 atoms, 48 k-points, 1 k-point for the optics, 21 empty bands): 36 s on 4 vCPUs (Intel Xeon).", "Together these used 17 vCPU-minutes."]}}